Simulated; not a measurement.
{"formula": "TiSnS4", "space_group": "P2/m", "property": "electric field gradients and quadrupole couplings", "method": {"name": "r²SCAN+rVV10", "program": "dft", "known_error": "In our tests on 74 crystals, 83 quadrupole couplings of various elements lay typically 10% from the measured ones, and within 25% four times in five, though small ones can be far off."}, "notes": ["The gradients are for atoms at rest. Vzz is the tensor's principal value of largest size. A coupling is the size of eQVzz/h, for the isotope's tabulated quadrupole moment Q (Stone, IAEA, INDC(NDS)-0833, 2021). A site's number counts its element's sites in the structure's order.", "Spin–orbit coupling is left out, which can move the gradients at and beside Sn. In our tests it moved some heavy elements' by next to nothing, and Bi's in Bi₂Se₃ by over half."], "caution": "Some of these results are doubtful; see the notes after them.", "values": {"sites": {"Ti": {"Vzz_1e21_V_per_m2": 1.51, "asymmetry": 0.74, "Vzz_axis": "towards a neighbouring S", "isotope": "49Ti", "quadrupole_coupling_size_MHz": 8.99, "highest_NQR_line_MHz": 1.81}, "Sn": {"Vzz_1e21_V_per_m2": 6.05, "asymmetry": 0.08}, "S1": {"Vzz_1e21_V_per_m2": -7.28, "asymmetry": 0.33, "isotope": "33S", "quadrupole_coupling_size_MHz": 12.2, "highest_NQR_line_MHz": 6.21}, "S2": {"Vzz_1e21_V_per_m2": 4.99, "asymmetry": 0.44, "isotope": "33S", "quadrupole_coupling_size_MHz": 8.38, "highest_NQR_line_MHz": 4.32}}}, "structure": {"cell": {"a": 6.24, "b": 3.535, "c": 5.831, "beta": 91.04}, "sites": [["Ti", "1a", 0, 0, 0], ["Sn", "1e", 0.5, 0.5, 0], ["S", "2m", 0.3207, 0, 0.7532], ["S", "2n", 0.1543, 0.5, 0.2406]], "relaxed_in": "r²SCAN+rVV10", "starting_structure": "a calculated one from the Alexandria database"}, "ground_state": {"method": "r²SCAN+rVV10", "program": "dft", "energy_above_hull_meV_per_atom": 73, "magnetic_order": "none"}, "notes_on_the_results": {"notes": ["At Sn, S1 and S2, a coarser mesh of k-points may change the gradient by up to a quarter, or by 0.04 × 10²¹ V/m² where it is small.", "The remaining notes are on the crystal's structure and ground state.", "The ground state's bands, in r²SCAN+rVV10, touch or overlap only slightly, and that functional can close a real gap."]}, "run_times": {"this_property": ["r²SCAN+rVV10 single point with electric field gradients, 2 runs (6 atoms): 12 s (1,430 k-points) and 15 s (3,060 k-points) on 16 vCPUs (AMD EPYC)."]}}